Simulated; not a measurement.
{"formula": "CaCuTeF", "space_group": "P4/nmm", "property": "Seebeck coefficient against doping and temperature", "of": {"carriers": "holes"}, "method": {"name": "Boltzmann equation at a constant relaxation time, on r²SCAN's bands with spin–orbit coupling", "program": "The DFT code and BoltzTraP2 26.3.1", "known_error": "In our only tests with gaps over 1 eV in r²SCAN, on three oxides and TiCoSb, whose gaps reach 2.2 eV, it fell short of all 14 measured coefficients, typically by a third. Our checks add no k-points between the lines that a note describes, so a value can occasionally be off by several times what they show, above all where many bands cross near an edge, as in a supercell."}, "notes": ["Each mass is that of one parabolic band with as many holes and the same conductivity or Seebeck coefficient.", "While one sign of carrier conducts, the coefficient depends on how the relaxation time changes with energy, and not on its length. The second set of values has scattering in proportion to the density of states, which in doped crystals missed measurements by more, nearly always falling short, and sometimes had the wrong sign.", "Doping only moves the Fermi level in the static crystal's bands, which is crude at 10²¹ per cm³. Phonon drag and polarons are left out, and whether the crystal can be so doped or so heated isn't calculated.", "The remaining notes are on the crystal's structure and ground state.", "r²SCAN puts Cu's and Ag's filled d levels too high, so such a compound's gap is typically 0.6 to 1.1 eV too narrow, and can close.", "With spin–orbit coupling a gap in r²SCAN is usually too narrow, so it needn't be nearer the real one than the gap without."], "caution": "Some of these results are doubtful; see the notes after them.", "structure": {"origin_choice": 2, "cell": {"a": 4.064, "c": 9.116}, "sites": [["Ca", "2c", 0.25, 0.25, 0.364], ["Cu", "2a", 0.75, 0.25, 0], ["Te", "2c", 0.25, 0.25, 0.8142], ["F", "2b", 0.75, 0.25, 0.5]], "relaxed_in": "r²SCAN", "starting_structure": "a calculated one from the Alexandria database"}, "values": {"net_doping_per_cm3": [1e+18, 1e+19, 1e+20, 1e+21], "seebeck_coefficient_microvolt_per_K": {"300 K": [502, 305, 128, 61], "600 K": [618, 421, 237, 106], "900 K": [692, 495, 303, 138]}, "seebeck_coefficient_with_scattering_by_density_of_states_microvolt_per_K": {"300 K": [469, 271, 79, 37], "600 K": [545, 347, 157, 61], "900 K": [609, 411, 220, 89]}, "seebeck_coefficient_by_axis_microvolt_per_K": {"a": {"300 K": [502, 306, 128, 61], "600 K": [618, 421, 237, 106], "900 K": [692, 494, 303, 138]}, "c": {"300 K": [439, 250, 204, 133], "600 K": [770, 576, 403, 204], "900 K": [853, 655, 456, 241]}}, "conductivity_over_relaxation_time_1e18_per_ohm_m_s": {"300 K": [0.043, 0.42, 3.7, 28], "600 K": [0.034, 0.34, 3.2, 27], "900 K": [0.03, 0.3, 2.9, 26]}, "conductivity_over_relaxation_time_by_axis_1e18_per_ohm_m_s": {"a": {"300 K": [0.064, 0.63, 5.5, 41], "600 K": [0.051, 0.51, 4.8, 41], "900 K": [0.045, 0.45, 4.4, 39]}, "c": {"300 K": [5e-05, 0.00044, 0.0025, 0.1], "600 K": [5.8e-05, 0.00058, 0.0063, 0.14], "900 K": [0.00011, 0.0011, 0.012, 0.19]}}, "fermi_level_below_the_valence_band_top_eV": {"300 K": [-0.1, -0.03, 0.05, 0.22], "600 K": [-0.25, -0.13, 0.0, 0.2], "900 K": [-0.43, -0.25, -0.06, 0.18]}, "conductivity_mass_in_electron_masses": {"300 K": [0.66, 0.67, 0.76, 1.0], "600 K": [0.82, 0.83, 0.88, 1.0], "900 K": [0.94, 0.94, 0.96, 1.1]}, "seebeck_mass_in_electron_masses": {"300 K": [1.1, 1.1, 1.1, 2.1], "600 K": [1.3, 1.3, 1.4, 1.9], "900 K": [1.6, 1.6, 1.6, 1.8]}, "highest_power_factor_over_relaxation_time_1e10_W_per_m_K2_s": {"300 K": 11, "600 K": 31, "900 K": 50}, "doping_at_that_power_factor_per_cm3": {"300 K": 8e+20, "600 K": 9e+20, "900 K": 9e+20}, "seebeck_coefficient_at_that_power_factor_microvolt_per_K": {"300 K": 71, "600 K": 114, "900 K": 143}, "with_a_coefficient_of_at_least_100_microvolt_per_K": {"highest_power_factor_over_relaxation_time_1e10_W_per_m_K2_s": {"300 K": 6.3}, "doping_at_that_power_factor_per_cm3": {"300 K": 2e+20}, "seebeck_coefficient_at_that_power_factor_microvolt_per_K": {"300 K": 101}}, "gap_of_these_bands_eV": 2.06}, "ground_state": {"method": "r²SCAN", "program": "dft", "energy_above_hull_meV_per_atom": 49, "magnetic_order": "none"}, "notes_on_the_results": {"notes": ["The bands have a gap of 2.06 eV, against a gap of 2.22 eV without spin–orbit coupling.", "Within 0.3 eV of their top, the valence bands have maxima at Γ (one valley) and at Γ (one valley, 0.29 eV lower).", "The sums count the calculated bands' states within 1.2 eV of the band edges, with BoltzTraP2's limit on the Fermi function's argument (fd._FD_XMAX) set to 60. For the second set, our script finds the mean squared velocity at each energy in bins of 0.005 meV, on up to eight randomly shifted k-meshes.", "BoltzTraP2 interpolated the bands from 1,233 k-points that symmetry leaves distinct, and misses further points near the edges by about 1 meV. The crystal's lattice planes lie up to 9.1 Å apart, so each k-point near a band edge was put on a line of 16 across the zone, at right angles to those planes. As a check, the sums were repeated with lines of half as many, and with a Fourier series that is smoother from one line to the next, each time with other random shifts. That changes the given tables of Seebeck coefficients and conductivities by 3% or less, with a coefficient's size taken as at least 86 μV/K and at most 500.", "The values without an axis are for grains of all orientations side by side. It can conduct under 5% as well along c as it does at best, so the coefficient there is of little use.", "The highest power factor is sought among the dopings of 10¹⁷ to 10²¹ per cm³ that give the coefficient the carriers' own sign, and leave the Fermi level within 0.5 eV of the gap. At 300 K its coefficient is under 100 μV/K in size, so the carriers' own conduction of heat would leave a poor thermoelectric."]}, "run_times": {"this_property": ["r²SCAN+SOC single point with band energies, 3 runs (8 atoms, 64 k-points): from 15 s (bands at 40 k-points) to 48 s (bands at 185 k-points) on 16 vCPUs (Intel Xeon), summing to 1.7 min.", "r²SCAN+SOC single point with band energies, 4 runs (8 atoms, 64 k-points, bands at 222 k-points): 83 s to 2.0 min each on 4 vCPUs (Intel Xeon), summing to 7.2 min.", "BoltzTraP2, band interpolation and Boltzmann transport, 3 runs (8 atoms, 8 bands): from 15 s (650 irreducible k-points) to 31 s (1,233 irreducible k-points) on 4 vCPUs (AMD EPYC), summing to 61 s.", "BoltzTraP2, band interpolation and search for valleys (8 atoms, 8 bands, 351 irreducible k-points): 5 s on 4 vCPUs (AMD EPYC).", "Together these used 60 vCPU-minutes."]}}